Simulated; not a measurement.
{"formula": "Li4Mn(BO3)2", "space_group": "Pnnm", "property": "magnetic ground state among collinear orders", "method": {"name": "r²SCAN+U (U = 1.7 eV on Mn)", "program": "dft", "known_error": "On oxides and halides with a U in our tests, it told rightly whether a magnet has a net moment or is an antiferromagnet in 158 of 184, missed measured ordered moments by 0.3 μB on average, and gave an order to 10 of 11 that really have none. Its competing phases and elements may have used any of our builds. Put on one zero, their energies agreed within 0.13 meV per atom in nine of ten, but about one magnetic run in fifty ended in another state."}, "notes": ["The moments are spins alone, and a site's is that within a sphere whose radius is about 0.4 of its atom's shortest bond.", "A label such as O3 counts that element's sites, in the structure's order.", "In our tests on oxides of divalent Mn or Ni, the gap in r²SCAN with a U was mostly too narrow, by up to 1.8 eV."], "caution": "Some of these results are doubtful; see the notes after them.", "values": {"magnetic_order": "antiferromagnetic", "kind_of_order_is_decided_in_this_method": true, "net_moment_μB_per_formula_unit": 0.0, "site_moments_μB": {"Mn": [4.31, -4.31], "O3": [0.04, -0.04]}, "list_of_orders": [{"order": "the ground state's order (spins opposed in none of the Mn–Mn pairs at 3.32 Å and all at 6.28 Å)", "energy_meV_per_magnetic_atom": -1.2}, {"order": "spins opposed in none of the Mn–Mn pairs at 3.32 Å and half at 6.28 Å", "energy_meV_per_magnetic_atom": -0.6}, {"order": "parallel spins", "energy_meV_per_magnetic_atom": 0}, {"order": "spins opposed in half of the Mn–Mn pairs at 3.32 Å and 1/4 at 6.28 Å", "energy_meV_per_magnetic_atom": 0.2}, {"order": "spins opposed in all of the Mn–Mn pairs at 3.32 Å and half at 6.28 Å", "energy_meV_per_magnetic_atom": 1.0}]}, "structure": {"cell": {"a": 7.866, "b": 9.225, "c": 3.316}, "sites": [["Li", "4g", 0.1699, 0.4466, 0], ["Li", "4g", 0.4911, 0.7981, 0], ["Mn", "2a", 0, 0, 0], ["B", "4g", 0.2311, 0.703, 0], ["O", "4g", 0.0754, 0.6388, 0], ["O", "4g", 0.2493, 0.8518, 0], ["O", "4g", 0.377, 0.6151, 0]], "relaxed_in": "r²SCAN+U (U = 1.7 eV on Mn)", "starting_structure": "a calculated one from the Materials Project"}, "ground_state": {"method": "r²SCAN+U", "program": "dft", "energy_above_hull_meV_per_atom": 11}, "notes_on_the_results": {"notes": ["By their coarse meshes of k-points, the list's energies can be several meV off.", "Spins are parallel out to 3.32 Å, and opposed in all of the Mn–Mn pairs at 6.28 Å and in none at 6.63 Å. The spins form alternating (010) layers, 4.6 Å apart.", "This is the lowest state found from five collinear starts. The list's distances and energies, per Mn, are from rougher runs with fewer k-points, on the structure relaxed from parallel spins. With the full k-points, and relaxed only where that promised a gain, this state lies 1.2 meV per Mn below parallel spins. Relaxing this order promised next to no gain, so its structure is the one to which the parallel start relaxed."]}}